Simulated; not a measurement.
{"formula": "YAl3(BO3)4", "space_group": "R32", "property": "point defect", "of": {"defect": "Mg on Al's site"}, "method": {"name": "r²SCAN supercell at one k-point, searched from several starting structures in PBEsol, corrected for its size, and set against HSE06's band edges", "program": "VASP 6.6.1, with our DFT code for the band edges and the permittivity, and pydefect 0.10.1 for the correction", "known_error": "Twenty-four acceptors' levels were 0.26 eV from measured ones on average, and mostly too deep, and localised holes were up to 0.8 eV too deep; formation energies were 0.5 eV off for Schottky and Frenkel pairs, nearly all in halides, and a like calculation of neutral oxygen vacancies was 0.8 eV off."}, "notes": ["Charges from +1 to −1 were calculated, in a supercell of 120 atoms whose images lie 11.0 Å apart. There, at one mean-value k-point, away from Γ, VASP relaxed ten defect structures with PBEsol, and then, with r²SCAN, the best at each charge that the defect held. A relaxation stops, often at its first step in the second functional, once it is predicted to gain under 4 meV more in the first or 8 meV in the second, and that gain is counted. One that runs out of steps may have up to 50 meV left. The size correction (after Kumagai and Oba) uses a static permittivity of 9.8 to 10.9 by axis.", "The remaining notes are on the crystal's structure and ground state.", "The gap in r²SCAN is typically 20 to 30% too narrow, by our tests."], "caution": "Some of these results are doubtful; see the notes after them.", "structure": {"cell": {"a": 9.286, "c": 7.225}, "sites": [["Y", "3a", 0, 0, 0], ["Al", "9d", 0.4442, 0, 0], ["B", "3b", 0, 0, 0.5], ["B", "9e", 0.557, 0, 0.5], ["O", "9e", 0.1488, 0, 0.5], ["O", "9e", 0.4087, 0, 0.5], ["O", "18f", 0.0331, 0.816, 0.1881]], "relaxed_in": "r²SCAN", "starting_structure": "a calculated one from the Materials Project"}, "values": {"host_band_gap_eV": 7.37, "stable_charges": [0, -1], "further_charges_may_be_stable": true, "transition_levels": [{"charges": "0/-1", "above_valence_band_eV": 1.75, "below_conduction_band_eV": 5.62, "kind": "hole localised at the defect"}], "formation_energy_with_fermi_level_at_valence_band_top_eV": {"0": 1.63, "-1": 3.38}, "formation_energy_with_fermi_level_in_mid_gap_eV": -0.31, "growth_for_these_energies": {"favours_the_defect": "most", "chemical_potentials_from_elements_at_0_K_eV": {"Mg": -5.17, "Al": -6.7}, "in_equilibrium_with": ["O₂ gas at 1000 K and 1 bar", "solid YBO₃ from the Materials Project", "solid MgAlBO₄ from the Materials Project", "solid YMgB₅O₁₀ from OQMD"]}, "unpaired_electrons": {"0": 1, "-1": 0}, "capture_of_a_carrier": {"charge_before": 0, "captures": "electron", "zero_phonon_line_eV": 5.62, "relaxation_energy_eV": 1.4, "mean_phonon_energy_meV": 101, "huang_rhys_factor": 13.9, "classical_barrier_to_nonradiative_capture_eV": 3.2, "emission_peak_if_radiative_eV": 4.23, "emission_width_at_300_K_eV": 0.9}}, "ground_state": {"method": "r²SCAN", "program": "our DFT code", "energy_above_hull_meV_per_atom": 0, "magnetic_order": "none"}, "notes_on_the_results": {"notes": ["Aligned by the mean electrostatic potential, HSE06's valence-band top lies 0.94 eV below r²SCAN's, and its conduction-band bottom 0.32 eV above r²SCAN's, whose gap is 6.11 eV with the supercell's settings. Unless it is said below, a deep level stays put while those edges move, so its depth changes by that edge's shift.", "At the level (0/−1) the hole is localised on a single O (one with 1 Al, 1 B and 1 Mg neighbours). Its energy is taken from the orbital that it empties, in the distorted cell with that orbital filled, since r²SCAN would spread it out, and moves with the valence-band top from r²SCAN to HSE06. It isn't known whether the defect can turn positive, since no starting structure put a second hole into the first one's distortion.", "At a charge of −1, it has 6 O at 1.98 to 2.05 Å, where Al had 6 O at 1.86 to 1.93 Å. At a charge of 0 the defect has the localised hole. 75% of its orbital is on one O, with 10% on another O nearby. The first O's bond to B, of 1.35 Å, lengthens by 0.05 Å, its bond to Al, of 1.86 Å, lengthens by 0.19 Å, and its bond to Mg, of 2.04 Å, lengthens by 0.15 Å.", "At a charge of 0 the defect can capture an electron from the conduction-band bottom, which frees 5.62 eV. The atoms then move, by 1.6 amu^½ Å in mass-weighted distance, and give 1.40 eV to phonons, so the emission peaks at 4.23 eV. Of that relaxation, 0.42 eV is the correction for the cell's size, mostly for the ions' polarisation beyond it. The motion and its forces are only those within the cell. By the forces that set off that motion, the phonons' mean energy is 101 meV, and so the Huang–Rhys factor is 14. That makes the band 0.88 eV wide at half its height in the cold, and 0.90 eV at 300 K. The two states' parabolas cross 3.2 eV up, which is the classical barrier to capture without light. Any error in HSE06's gap passes into these energies. Stiff modes rule the phonons' mean energy, so the Huang–Rhys factor is a lower bound. The electron is taken from its band's edge, though by this method it first traps itself in this crystal, by 1.07 eV, which would lower the zero-phonon line by as much. In our tests in GaN, this method's emission peaks were 0.15 to 0.9 eV too low.", "At a charge of +1, r²SCAN's own state would be stable. It is left out, since this method can't put a further hole's energy on the same footing as the trapped first one's, so the defect may well turn positive.", "These further numbers aren't settled. A state at a charge of +1 isn't counted, since this method can't put a further, loosely held hole on the same footing as the trapped first one. If it is counted, then by r²SCAN's own states, at +1, 0 and −1, without the trapped one, (+1/0) lies 0.89 eV above the valence-band top.", "By this method a hole also traps itself in the perfect crystal, by 1.00 eV, so no more than the rest of its depth binds it to the defect.", "O₂ is taken as no richer than at 1000 K and 1 bar, and all else is at 0 K. With the Fermi level less than 3.99 eV below the conduction-band bottom its energy is below zero, so it would form until it had pushed the Fermi level back.", "Only the nearest neighbours are listed, so longer bonds may be left out. HSE06 often makes so wide a gap too narrow, by a few tenths of an eV or, in the widest, by over 2 eV, so levels may lie further from one edge or both than is given, and one just inside the true gap may be missed. The edges' error also passes into the formation energies of charged states, and of those with a shallow or localised carrier."]}, "run_times": {"this_property": ["Our DFT code, r²SCAN single point (20 atoms, 4×4×4 k-mesh): 9 s on 4 vCPUs (AMD EPYC).", "Our DFT code, HSE06 single point with band energies (20 atoms, 28 k-points, bands at 4 k-points): 42 s on 16 vCPUs (AMD EPYC).", "Our DFT code, r²SCAN single point with band energies (20 atoms, 100 k-points, bands at 4 k-points): 10 s on 4 vCPUs (AMD EPYC).", "Our DFT code, r²SCAN DFPT Γ-point phonons, permittivity and Born charges with their ground state (20 atoms, 4×4×4 k-mesh, further k-points of its own for the field's response): 20 s on 16 vCPUs (AMD EPYC).", "pydefect, finite-size charge corrections, 16 runs: 2 to 3 s each on 4 vCPUs, summing to 36 s.", "Its runs, timed or not, include those on the perfect crystal, and any on an element, but not those behind its hull of competing phases."]}}